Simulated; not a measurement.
{"property": "binding energies and charge levels of a defect pair", "host": "wurtzite ZnO", "formula": "ZnO", "space_group": "P6_3mc", "defect": "Al on a site of Zn next to Mg on a site of Zn", "symbol": "Al_Zn–Mg_Zn", "method": "The defects' values and the gaps are calculated by DFT, and not measured. The main ones are the hybrid HSE06's, with PBE0's and r²SCAN's beside them where those were obtained. The program is the DFT code, a plane-wave PAW code, at 420 eV, with one mean-value k-point in each supercell. In every functional the cell is held at r²SCAN's lattice, and the host's sites and the distances between them are r²SCAN's. At each charge r²SCAN relaxed many starts in the small cell (sites, bonds made or broken, spins and random moves), and the best of those in the main cell. HSE06 then relaxed the best few at the charges that might be stable, with further starts where a carrier might settle on one atom. PBE0, whose gap is wider, relaxed HSE06's lowest states again. Charged cells have Kumagai and Oba's correction (Phys. Rev. B 89, 195205), by our own code, with the static permittivity. Band edges are the perfect crystal's in the same functional, a hybrid's from a coarse mesh plus r²SCAN's change to a fine one, and they aren't shifted to the measured gap. As a check of the size, r²SCAN's lowest structures were relaxed again in the large cell. There is no spin–orbit coupling, dispersion term or vibrational energy. Each run's spin is collinear and fixed. Open shells with no net spin were tried only on dangling bonds in a covalent crystal, or where some moments had turned over by themselves. Holes on separate anions were mostly tried only with parallel spins, so their net spin is undecided.", "known_error": "Against 60 measured levels of pairs, most of them in Si and none a deep one in an oxide, this method's HSE06 missed by 0.09 eV on average and by at most 0.42, so close levels or spins may be in the wrong order, and 14 of the 60 came out metastable or at or beyond a band's edge. Against 18 measured binding energies HSE06 missed by 0.21 eV on average and by at most 0.74, nearly always binding too strongly. Other functionals' values weren't checked against measurements. Levels in wide-gap oxides and nitrides are probably less sure, since they move with the share of exact exchange. The large cell moved about 95% of r²SCAN's levels and bindings by 0.09 eV or less, though it tends to move a layered host's further. Searching 61 defects again, with three times the random moves, found a lower state in HSE06 for 5 of them, by 0.2 to 0.5 eV, and at 7 of 183 stable charges.", "definitions": "The two parts are nearest neighbours of their kinds of site, and an interstitial lies beside its partner or on an atom beside it. A binding energy is the separate parts' energy less the pair's, so it's positive where they attract. At a fixed charge the parts share it in the cheapest way that their counted states allow, which may leave a hole (h⁺) or an electron (e⁻) to the crystal. At a given Fermi level each has its own stable charge, and electrons come and go at that level. A neutral defect is the lowest of its neutral state and its charged ones with their carriers given to the crystal, at the band's edge or self-trapped. Each charge has the lowest sites, shape and spin that were found for it, so a level may join states on unlike sites. Levels are thermodynamic. Stable charges, structures and unlabelled values are HSE06's. A level at or just beyond an edge is of a localised state, and may lie inside the real gap, above all where HSE06's is too narrow. Another functional's values are for the same charges, from its own valence band, and may lie outside its own gap. They're left out where no such state was obtained in it, or its lowest isn't counted. A state isn't counted if a carrier has over 30% of its weight spread on the far half of the atoms, so shallow, hydrogen-like levels are missing, and such a donor or acceptor shows as charged across the gap. Nor is one in which the host breaks down at an extreme charge, by joining its anions with more holes than the parts bring or by further atoms leaving their sites, though most that have a milder charge's shape do count, as do most pairs with v_O at +2. Such states weren't searched in full. A state's energy is its cell's less the perfect cell's, with its electrons exchanged at the valence band's top and no reservoir for its atoms. Its nearest atoms are in Å from its middle. An atom's moment is the spin in its share of the cell, which can be a neighbour's dangling bond's. A small v is a vacancy.", "notes_with_values_in_HSE06_unless_they_name_another_method": [], "band_gap_eV": {"HSE06": 2.53, "PBE0": 3.21, "r2SCAN": 1.24}, "binding_energies": {"at_fixed_charge": [{"reaction": "Al_Zn(+1) + Mg_Zn(0) → Al_Zn–Mg_Zn(+1)", "binding_eV": {"HSE06": 0.0, "PBE0": 0.0, "r2SCAN": 0.0, "r2SCAN_in_the_large_cell": 0.0}}], "by_fermi_level_in_HSE06": [{"fermi_level": "the valence band's top", "reaction": "Al_Zn(+1) + Mg_Zn(0) → Al_Zn–Mg_Zn(+1)", "binding_eV": {"HSE06": 0.0}}, {"fermi_level": "mid-gap", "reaction": "Al_Zn(+1) + Mg_Zn(0) → Al_Zn–Mg_Zn(+1)", "binding_eV": {"HSE06": 0.0}}, {"fermi_level": "the conduction band's bottom", "reaction": "Al_Zn(+1) + Mg_Zn(0) → Al_Zn–Mg_Zn(+1)", "binding_eV": {"HSE06": 0.0}}], "between_neutral_defects_in_HSE06": {"binding_eV": {"HSE06": 0.0}, "with_their_carriers_in_the_crystal": ["Al_Zn–Mg_Zn(+1)", "Al_Zn(+1)"]}, "further_apart_in_r2SCAN": {"charge": 1, "about": "Some pairings beyond nearest neighbours, on the nearest pair's kinds of site, each relaxed once at its spin, with no search. A negative energy means that it's bound more strongly.", "pairings": [{"sites_apart_Å": 4.56, "energy_above_the_nearest_pair_eV": {"r2SCAN": -0.01}}, {"sites_apart_Å": 4.56, "energy_above_the_nearest_pair_eV": {"r2SCAN": 0.0}}]}}, "stable_charges_in_HSE06": [1], "charge_transition_levels": [], "parts_alone": {"Al_Zn": {"stable_charges_in_HSE06": [1], "charge_transition_levels": []}, "Mg_Zn": {"stable_charges_in_HSE06": [0], "charge_transition_levels": []}}, "states": [{"method": "HSE06", "charge": 1, "stable_for_fermi_levels_eV": [0.0, 2.53], "net_spin_μB": 0, "structure": "One Al lies on a 4-fold site of Zn, with 4 O at 1.79 Å. One Mg lies on a 4-fold site of Zn, with 4 O at 1.95 to 2.01 Å. Those two atoms are 3.19 Å apart.", "energy_eV": {"HSE06": 4167.742}, "of_which_Kumagai_Oba_correction_eV": 0.144, "nearest_atoms": ["Al 0.00 -0.93 -1.29", "Mg 0.00 0.93 1.29", "O 1.47 -1.78 -1.86", "O -1.47 -1.78 -1.86", "O 0.00 0.76 -1.85", "O 0.00 -0.92 0.50", "O -1.60 1.86 0.68", "O 1.60 1.86 0.68", "O 0.00 0.92 3.25"]}], "search": {"charges_tried": [-1, 0, 1], "r2SCAN_relaxations_in_the_small_cell": 121, "r2SCAN_relaxations_in_the_main_cell": 3, "HSE06_relaxations": 1}, "host_crystal": {"lattice": "relaxed in r²SCAN", "primitive_cell_Å": ["3.2351 0.0000 0.0000", "-1.6176 2.8017 0.0000", "0.0000 0.0000 5.2112"], "atoms_Å": ["Zn 0.0000 1.8678 5.2096", "Zn 1.6176 0.9339 2.6040", "O 0.0000 1.8678 1.9767", "O 1.6176 0.9339 4.5823"], "static_permittivity_in_r2SCAN_xx_yy_zz": [8.8, 8.8, 9.7], "supercells": {"small": {"atoms": 72, "nearest_image_Å": 10}, "main": {"atoms": 140, "nearest_image_Å": 12.4, "matrix": [[2, 4, -1], [1, -3, -1], [-4, -3, -1]], "k_point": [0.23, -0.23, 0.25]}, "large": {"atoms": 280, "nearest_image_Å": 16}}}, "run_times": ["search of many r²SCAN relaxations, four at a time, in the small cell, 6 runs (72 atoms): 296 to 864 s each on 16 vCPUs (AMD EPYC).", "r²SCAN relaxation, in the main cell, 8 runs: 40 to 104 s each on 8 vCPUs (AMD EPYC, Intel Xeon).", "HSE06 band edges, in the primitive cell (4 atoms): 8 s on 32 vCPUs (AMD EPYC).", "r²SCAN band edges, in the primitive cell, 2 runs (4 atoms): 5 to 10 s each on 32 vCPUs (AMD EPYC).", "HSE06 relaxation, in the main cell, 2 runs: 5 to 6 s each on one H100.", "r²SCAN relaxation, in the large cell: 57 s on 32 vCPUs (AMD EPYC).", "r²SCAN relaxation, in the large cell: 6 s on one H100.", "PBE0 relaxation, in the main cell, 2 runs: 5 s each on one H100.", "PBE0 band edges, in the primitive cell (4 atoms): 7 s on 32 vCPUs (AMD EPYC)."]}